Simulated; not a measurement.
{"formula": "Y4Ni3Ge8", "space_group": "Pmm2", "property": "electric field gradients and quadrupole couplings", "method": {"name": "r²SCAN", "program": "our DFT code", "known_error": "In our tests on 74 crystals, 83 quadrupole couplings of various elements lay typically 10% from the measured ones, and within 25% four times in five, though small ones can be far off."}, "notes": ["The gradients are for atoms at rest. Vzz is the tensor's principal value of largest size. A coupling is the size of eQVzz/h, for the isotope's tabulated quadrupole moment Q (Stone, IAEA, INDC(NDS)-0833, 2021). A site's number counts its element's sites in the structure's order."], "caution": "Some of these results are doubtful; see the notes after them.", "structure": {"cell": {"a": 4.056, "b": 4.095, "c": 16.596}, "sites": [["Y", "1a", 0, 0, 0], ["Y", "1b", 0, 0.5, 0.495], ["Y", "1c", 0.5, 0, 0.7841], ["Y", "1d", 0.5, 0.5, 0.2819], ["Ni", "1a", 0, 0, 0.2033], ["Ni", "1b", 0, 0.5, 0.7104], ["Ni", "1c", 0.5, 0, 0.5665], ["Ge", "1a", 0, 0, 0.3414], ["Ge", "1a", 0, 0, 0.6388], ["Ge", "1b", 0, 0.5, 0.132], ["Ge", "1b", 0, 0.5, 0.8489], ["Ge", "1c", 0.5, 0, 0.1333], ["Ge", "1c", 0.5, 0, 0.4287], ["Ge", "1d", 0.5, 0.5, 0.639], ["Ge", "1d", 0.5, 0.5, 0.941]], "relaxed_in": "r²SCAN", "starting_structure": "a guess, made by putting other elements into another crystal's structure, and relaxing or resizing it with learned potentials"}, "values": {"sites": {"Y1": {"Vzz_1e21_V_per_m2": -1.79, "asymmetry": 0.23}, "Y2": {"Vzz_1e21_V_per_m2": 3.32, "asymmetry": 0.52}, "Y3": {"Vzz_1e21_V_per_m2": 3.73, "asymmetry": 0.47}, "Y4": {"Vzz_1e21_V_per_m2": -1.35, "asymmetry": 0.41}, "Ni1": {"Vzz_1e21_V_per_m2": -0.91, "asymmetry": 0.96, "isotope": "61Ni", "quadrupole_coupling_size_MHz": 3.56, "highest_NQR_line_MHz": 2.03}, "Ni2": {"Vzz_1e21_V_per_m2": 1.75, "asymmetry": 0.19, "isotope": "61Ni", "quadrupole_coupling_size_MHz": 6.87, "highest_NQR_line_MHz": 3.46}, "Ni3": {"Vzz_1e21_V_per_m2": -1.03, "asymmetry": 0.27, "isotope": "61Ni", "quadrupole_coupling_size_MHz": 4.02, "highest_NQR_line_MHz": 2.03}, "Ge1": {"Vzz_1e21_V_per_m2": 6.94, "asymmetry": 0.32, "Vzz_axis": "along a", "isotope": "73Ge", "quadrupole_coupling_size_MHz": 32.9, "highest_NQR_line_MHz": 5.44}, "Ge2": {"Vzz_1e21_V_per_m2": -8.91, "asymmetry": 0.13, "Vzz_axis": "along c", "isotope": "73Ge", "quadrupole_coupling_size_MHz": 42.2, "highest_NQR_line_MHz": 7.02}, "Ge3": {"Vzz_1e21_V_per_m2": 15.5, "asymmetry": 0.9, "Vzz_axis": "along a", "isotope": "73Ge", "quadrupole_coupling_size_MHz": 73.3, "highest_NQR_line_MHz": 11.4}, "Ge4": {"Vzz_1e21_V_per_m2": 4.24, "asymmetry": 0.61, "Vzz_axis": "along a", "isotope": "73Ge", "quadrupole_coupling_size_MHz": 20.1, "highest_NQR_line_MHz": 3.25}, "Ge5": {"Vzz_1e21_V_per_m2": 16.6, "asymmetry": 0.71, "Vzz_axis": "along b", "isotope": "73Ge", "quadrupole_coupling_size_MHz": 78.6, "highest_NQR_line_MHz": 12.6}, "Ge6": {"Vzz_1e21_V_per_m2": 7.78, "asymmetry": 0.03, "Vzz_axis": "along a", "isotope": "73Ge", "quadrupole_coupling_size_MHz": 36.9, "highest_NQR_line_MHz": 6.15}, "Ge7": {"Vzz_1e21_V_per_m2": -9.48, "asymmetry": 0.32, "Vzz_axis": "along c", "isotope": "73Ge", "quadrupole_coupling_size_MHz": 44.9, "highest_NQR_line_MHz": 7.42}, "Ge8": {"Vzz_1e21_V_per_m2": -9.36, "asymmetry": 0.08, "Vzz_axis": "along b", "isotope": "73Ge", "quadrupole_coupling_size_MHz": 44.4, "highest_NQR_line_MHz": 7.39}}}, "ground_state": {"method": "r²SCAN", "program": "our DFT code", "energy_above_hull_meV_per_atom": 2, "magnetic_order": "none"}, "notes_on_the_results": {"notes": ["By Löwdin's projections, Ge3's p orbital along the axis of Vzz holds 0.79 electrons, and the two across it 1.05 each on average; Ge5's p orbital along the axis of Vzz holds 0.78 electrons, and the two across it 1.06 each on average; Ge7's p orbital along the axis of Vzz holds 1.18 electrons, and the two across it 0.94 each on average. These counts move charge from anions to cations, so they compare only between sites with like neighbours, and to about 0.03 electron. In our tests such counts followed large changes of a gradient, but not always those of about 10%.", "The gradient at Ni1, Ni2 and Ni3 is less sure than the known error says. In our repeats of gradients over 0.3 × 10²¹ V/m² that passed our other checks, our DFT code's and VASP's sizes differed by over a quarter at 17 of 48 sites of Ni and 12 of 44 of Ir, against 4% of all others.", "At Y1, Y2, Y3, Y4, Ni1, Ni2 and Ni3, a coarser mesh of k-points may change the gradient by up to a quarter, or by 0.04 × 10²¹ V/m² where it is small.", "Where the asymmetry is near 1, Vzz's sign and axis say little."]}, "run_times": {"this_property": ["Our DFT code, r²SCAN single point with electric field gradients, 2 runs (15 atoms): 34 s (324 k-points) and 57 s (720 k-points) on 16 vCPUs (AMD EPYC).", "Our DFT code, r²SCAN single point (15 atoms, 324 k-points): 39 s on 16 vCPUs (AMD EPYC).", "Together these used 35 vCPU-minutes."]}}